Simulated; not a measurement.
{"formula": "Ag6SiO4(SeO4)", "space_group": "I4_1/amd", "property": "point defect", "of": {"defect": "interstitial O"}, "method": {"name": "HSE06 supercell at one k-point, with the atoms held where r²SCAN left them after a search in PBEsol, and corrected for its size", "program": "VASP 6.6.1, with our DFT code for the band gap and the permittivities, and pydefect 0.10.1 for the correction", "known_error": "This sort of defect wasn't checked systematically, but donors' levels deeper than 0.1 eV were 0.3 eV from measured ones on average, and anion vacancies' 0.5 eV; those tests had no host whose gap r²SCAN closes."}, "notes": ["Charges from 0 to −2 were calculated, in a supercell of 64 atoms whose images lie 9.9 Å apart. There, at one mean-value k-point, away from Γ, VASP relaxed ten defect structures with PBEsol, and then, with r²SCAN, the best at each charge that the defect held. A relaxation stops, often at its first step in the second functional, once it is predicted to gain under 4 meV more in the first or 8 meV in the second, and that gain is counted. One that runs out of steps may have up to 50 meV left. The size correction (after Kumagai and Oba) uses a static permittivity of 8.2 to 9.0 by axis, from our DFT code's perturbation theory with r²SCAN. That functional gives this crystal next to no gap, so the permittivity is a rough one, from a coarse k-mesh that avoids the points of high symmetry.", "Each charge's spin was chosen at a k-point that splits degenerate levels, and in PBEsol unless another came close there, so a higher one may be the true one. Only its likeliest places were calculated, so a lower one may have been missed. Only the nearest neighbours are listed, so longer bonds may be left out.", "The remaining notes are on the crystal's structure and ground state.", "r²SCAN puts Cu's and Ag's filled d levels too high, so such a compound's gap is typically 0.8 to 1.5 eV too narrow, and can close."], "caution": "Some of these results are doubtful; see the notes after them.", "structure": {"origin_choice": 2, "cell": {"a": 7.024, "c": 18.122}, "sites": [["Ag", "8e", 0, 0.25, 0.111], ["Ag", "16f", 0.2022, 0, 0], ["Si", "4a", 0, 0.75, 0.125], ["Se", "4b", 0, 0.25, 0.375], ["O", "16h", 0, 0.057, 0.4268], ["O", "16h", 0, 0.0577, 0.8231]], "relaxed_in": "r²SCAN", "starting_structure": "a guess, made by putting other elements into another crystal's structure, and relaxing or resizing it with learned potentials"}, "values": {"host_band_gap_eV": 0.81, "stable_charges": [0, -1], "further_charges_may_be_stable": true, "transition_levels": [{"charges": "0/-1", "above_valence_band_eV": null, "below_conduction_band_eV": null}]}, "ground_state": {"method": "r²SCAN", "program": "our DFT code", "energy_above_hull_meV_per_atom": 0, "magnetic_order": "none"}, "notes_on_the_results": {"notes": ["VASP then ran HSE06 on three of the defect's structures and on the perfect cell, with the atoms held. Those are the states that were stable in r²SCAN or might become so, and the hybrid hasn't tested any other charge. The valence-band top is the perfect cell's highest level, moved by r²SCAN's step from its k-point to the true top, and the gap of 0.8 eV is HSE06's by our DFT code.", "A carrier is widely spread in the hybrid. In so small a cell its exchange with itself and the size correction then make its level too deep, so that isn't settled. In our tests such acceptors came out 0.15 to 0.35 eV deeper than measured.", "As the Fermi level rises through the gap, the defect's charge goes from 0 to −1. (0/−1) isn't settled, and came out 0.02 eV above the valence-band top and 0.79 eV below the conduction-band bottom. No positive state was found to be stable in the gap.", "Counting from the valence-band top, the study from r²SCAN's energies, in the same gap, has (0/−1) not settled.", "At a charge of −1, with one unpaired electron and 54% of the atoms' spin on one O and one Ag, it has 1 Se at 1.89 Å and 3 Ag at 2.11 to 2.30 Å. At a charge of 0, it has 1 Se at 1.90 Å and 3 Ag at 2.11 to 2.27 Å.", "At a charge of −1, HSE06 leaves a force of 1.5 eV/Å, net of any in the perfect cell, on an atom, so that state might gain up to some tenths of an eV by relaxing. At a charge of 0 a carrier has a wide orbital, which in so small a cell gains up to 0.15 eV too much by exchange with itself, so it may be bound that much less.", "No run was made at a positive charge, since the search stops where PBEsol shows no level of the defect's own for more holes, so such a state isn't ruled out.", "In r²SCAN the crystal's bands meet or nearly do, so its step to the valence-band top is rough."]}, "run_times": {"this_property": ["Our DFT code, r²SCAN single point (32 atoms, 32 k-points): 19 s on 4 vCPUs (AMD EPYC).", "Our DFT code, HSE06 single point, 2 runs (32 atoms, 32 k-points): 2.8 to 3.0 min each on 16 vCPUs (AMD EPYC).", "Our DFT code, HSE06 single point with band energies (32 atoms, 32 k-points, bands at 3 k-points): 2.7 min on 32 vCPUs (AMD EPYC).", "Our DFT code, r²SCAN single point with band energies (32 atoms, 75 k-points, bands at 4 k-points): 11 s on 16 vCPUs (AMD EPYC).", "Our DFT code, r²SCAN DFPT permittivity and Born charges with their ground state (32 atoms, 3×3×3 k-mesh): 12 min on 16 vCPUs (AMD EPYC).", "Our DFT code, r²SCAN DFPT Γ-point phonons with their ground state (32 atoms, 3×3×3 k-mesh): 43 min on 16 vCPUs (AMD EPYC).", "pydefect, finite-size charge corrections, 8 runs: 2 to 3 s each on 4 vCPUs (AMD EPYC), summing to 18 s.", "Its runs, timed or not, include those on the perfect crystal, and the semilocal search for the defect's structures."]}}